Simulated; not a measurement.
{"formula": "Ag2VF6", "space_group": "P2_1/c", "property": "relaxed structure and formation energy", "method": {"name": "r²SCAN+U (U = 1 eV on V)", "program": "dft", "known_error": "On oxides and halides with a U in our tests, it missed measured formation enthalpies by 0.03 eV per atom and volumes by 1% on average. Its competing phases and elements may have used any of our builds. Put on one zero, their energies agreed within 0.13 meV per atom in nine of ten, but about one magnetic run in fifty ended in another state."}, "notes": ["DFT took every step of the relaxation. No distortion of lower symmetry was looked for, except any that an order of spins or orbitals brings, so the crystal may be unstable against one.", "The hull is built from a list of measured and predicted phases of these elements, in the same method. Most of those were relaxed by a learned potential and then loosely by DFT, which in a few left the potential's cell as it was.", "The energies of the metals with a U, and of O₂, F₂ and Cl₂, each have a shift that is fitted to measured formation enthalpies.", "In our tests on fluorides of Cr and Co, the method favoured the metal's higher valence by about 0.2 eV per metal atom, which bears on the energy above the hull.", "A label such as F1 counts that element's sites, in the structure's order.", "The formation energy is relative to fcc Ag, V's fitted energy and F₂'s fitted energy.", "In our tests on five chlorides and bromides, the gap in r²SCAN with a U was up to 1.5 eV too narrow. We have tested no fluoride, whose gap may be several eV too narrow.", "r²SCAN+U can choose the wrong magnetic order, or give one to a crystal that really has none.", "A U can give moments to a compound with one d electron that really has none, as it does the metal SrVO₃, and VO₂, whose ions really pair."], "caution": "Some of these results are doubtful; see the notes after them.", "structure": {"cell": {"a": 6.113, "b": 7.126, "c": 7.291, "beta": 129.52}, "sites": [["Ag", "4e", 0.2976, 0.0721, 0.6233], ["V", "2a", 0, 0, 0], ["F", "4e", 0.1782, 0.7337, 0.6185], ["F", "4e", 0.1895, 0.0387, 0.8902], ["F", "4e", 0.3002, 0.1124, 0.2902]], "relaxed_in": "r²SCAN+U (U = 1 eV on V)", "before_relaxation": {"source": "a calculated one from the Alexandria database", "space_group": "P2_1/c", "cell": {"a": 6.133, "b": 7.314, "c": 7.487, "beta": 123.6}, "sites": [["Ag", "4e", 0.301, 0.0722, 0.6199], ["V", "2a", 0, 0, 0], ["F", "4e", 0.1093, 0.749, 0.558], ["F", "4e", 0.205, 0.0394, 0.8953], ["F", "4e", 0.292, 0.0701, 0.2801]]}}, "values": {"formation_energy_eV_per_atom": -2.236, "energy_above_hull_meV_per_atom": 7, "band_gap_eV": 1.35, "gap_is_direct": false, "least_direct_gap_eV": 1.39, "density_g_per_cm3": 5.16, "volume_Å3_per_atom": 13.61, "magnetic_order": "ferromagnetic", "kind_of_order_is_decided_in_this_method": false, "net_moment_μB_per_formula_unit": 1.0, "dimensions_of_bonding": 3, "is_polar": false, "nearest_neighbours_Å": {"V–F": 1.8, "Ag–F": 2.43}, "neighbours": {"Ag": "10 F at 2.43 to 3.10 Å and 1 Ag at 3.03 Å", "V": "6 F (2 at 1.80, 2 at 1.87 and 2 at 1.88 Å) [VF₆ octahedron]", "F1": "1 V at 1.87 Å and 3 Ag (1 at 2.51, 1 at 2.64 and 1 at 2.73 Å)", "F2": "1 V at 1.80 Å and 1 Ag at 2.43 Å (V–F–Ag 162°)", "F3": "1 V at 1.88 Å and 3 Ag (1 at 2.46, 1 at 2.49 and 1 at 2.55 Å)"}, "shortest_distances_of_other_pairs_Å": {"Ag–V": 3.35}, "lowest_mixture_of_other_formulas": [{"formula": "AgVF5", "space_group": "C2/c", "share_of_atoms": 0.778, "formation_energy_eV_per_atom": -2.514, "structure_is_by_analogy": true}, {"formula": "AgF", "space_group": "P6_3/mmc", "share_of_atoms": 0.222, "formation_energy_eV_per_atom": -1.169, "structure_is_from": "our own calculations"}], "energy_above_that_mixture_meV_per_atom": -21}, "notes_on_the_results": {"notes": ["The lowest orders that were compared lie within 1 meV per magnetic atom of each other, so in this method the crystal would order only below about 10 K, if at all, unless other pairs of spins couple more strongly.", "Through its 10 F, Ag shares faces with 3 Ag and 2 V, edges with 4 Ag and 1 V, and corners with 6 Ag and 2 V. Through its 6 F, V shares faces with 4 Ag, edges with 2 Ag, and corners with 4 Ag.", "Started from a learned potential's guess instead, DFT relaxes the crystal into another form, which isn't clearly lower.", "The crystal lies 7 meV per atom above another structure of this formula, one from our own calculations in space group P-1. That structure has a formation energy of −2.243 eV per atom and 13.8 Å³ per atom, and is listed with 9 atoms in its primitive cell. On its own mesh of k-points, that structure's gap is 1.2 eV in r²SCAN+U (a full calculation may find another magnetic order, and a gap that differs by about 1 eV).", "The AgF in the mixture lies 20 meV per atom below a measured form, which is in space group Fm-3m (COD 9008598).", "The magnetic order is undecided, since the lowest states are too close to rank with confidence.", "The gap depends on the order: in r²SCAN+U and on the same k-points, another state, with opposed spins and no net moment, has a gap that is 0.08 eV wider.", "Occupations of the d shells' natural orbitals, out of 1 for each spin, with U = 1 eV on V: V, majority 0.99, 0.31, 0.26, 0.20 × 2 and minority 0.28, 0.25, 0.17, 0.16, 0.12.", "The electrons with a U may settle in several states, and this is the lowest that a search found in this cell.", "The band gap is indirect, from a point near k = (0.1, 0, −0.53) to the zone-boundary point k = (0.5, 0, 0). Both edges of the gap belong to the majority spin. The least direct gap within one spin lies at a point near k = (0.5, 0.32, 0). Here k is in the reciprocal axes of the conventional cell."]}, "run_times": {"relaxation_and_ground_state": ["The learned potential PET-OMat, first guess at the structure, which DFT may not use (18 atoms): 19 s on 4 vCPUs (AMD EPYC).", "r²SCAN+U single point, 18 runs (18 atoms): from 7 s (3×3×3 k-mesh, spin-polarised, light settings) to 46 s (40 k-points, spin-polarised) on 4 vCPUs (Intel Xeon), summing to 6.4 min.", "r²SCAN+U single point, 27 runs (spin-polarised): from 9 s (18 atoms, 40 k-points, light settings) to 1.9 min (36 atoms, 96 k-points) on 16 vCPUs, summing to 13 min.", "r²SCAN+U search for the lowest filling of the orbitals, 4 runs (18 atoms, spin-polarised, light settings): from 10 s (12 k-points) to 2.6 min (8 k-points) on 4 vCPUs (Intel Xeon), summing to 4.8 min.", "r²SCAN+U relaxation, 11 runs (spin-polarised): from 10 s (18 atoms, 36 k-points, 2 steps) to 46 s (18 atoms, 24 k-points, 9 steps) on 16 vCPUs, summing to 5.0 min.", "r²SCAN+U single point with band energies, 3 runs (18 atoms, 192 k-points, spin-polarised): from 13 s (bands at 42 k-points) to 31 s (bands at 109 k-points) on 16 vCPUs, summing to 74 s.", "Together these used 5.9 vCPU-hours."]}}